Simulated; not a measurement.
{"formula": "C14H13F3O5", "space_group": "P-1", "property": "refractive index and optical absorption", "method": {"name": "r²SCAN+rVV10 by independent particles, moved to HSE06's gap, without excitons, local fields, phonons or spin–orbit coupling", "program": "dft", "known_error": "In our tests on three crystals of molecules or rare-gas atoms the refractive index was 6 to 9% too high, partly because their relaxed cells are denser than the measured ones."}, "notes": ["Local fields, which are strong in a molecule or a molecular ion, would lower the index most along its bonds, and can halve the birefringence, though they hardly changed a carbonate's.", "The onsets rest on HSE06's gap, which is too narrow in such crystals, and leave out excitons, which lower a real edge and so take back much of that error, or reverse it. In our two tests, that gap lay 0.3 and 0.4 eV above the measured edge of absorption.", "Coordinates of k are in the reciprocal axes of the conventional cell.", "The remaining notes are on the crystal's structure and ground state.", "In a crystal of molecules, the gap in r²SCAN+rVV10 was typically 35 to 45% narrower than by G₀W₀ in our tests."], "structure": {"cell": {"a": 6.355, "b": 10.023, "c": 10.83, "alpha": 68.38, "beta": 83.33, "gamma": 82.04}, "sites": [["C", "2i", 0.0358, 0.2156, 0.1752], ["C", "2i", 0.053, 0.9522, 0.2717], ["C", "2i", 0.0845, 0.4553, 0.1594], ["C", "2i", 0.1015, 0.5412, 0.76], ["C", "2i", 0.1087, 0.0802, 0.1474], ["C", "2i", 0.1374, 0.8129, 0.2505], ["C", "2i", 0.1482, 0.7803, 0.7423], ["C", "2i", 0.1559, 0.3331, 0.1281], ["C", "2i", 0.1906, 0.029, 0.7041], ["C", "2i", 0.219, 0.6594, 0.7092], ["C", "2i", 0.2681, 0.1414, 0.5709], ["C", "2i", 0.3683, 0.6003, 0.3324], ["C", "2i", 0.3644, 0.323, 0.0489], ["C", "2i", 0.3897, 0.1937, 0.0055], ["H", "2i", 0.0296, 0.0772, 0.0637], ["H", "2i", 0.1249, 0.9562, 0.3569], ["H", "2i", 0.1538, 0.4451, 0.7363], ["H", "2i", 0.1729, 0.549, 0.1201], ["H", "2i", 0.2552, 0.5196, 0.3634], ["H", "2i", 0.2877, 0.2103, 0.9253], ["H", "2i", 0.3605, 0.6618, 0.6425], ["H", "2i", 0.3755, 0.4221, 0.9616], ["H", "2i", 0.4283, 0.6185, 0.2298], ["H", "2i", 0.4358, 0.01, 0.8052], ["H", "2i", 0.4992, 0.5669, 0.397], ["H", "2i", 0.4457, 0.8324, 0.026], ["H", "2i", 0.495, 0.3151, 0.1099], ["O", "2i", 0.102, 0.7805, 0.1585], ["O", "2i", 0.2675, 0.7324, 0.3452], ["O", "2i", 0.2645, 0.8965, 0.6858], ["O", "2i", 0.2822, 0.0417, 0.8074], ["O", "2i", 0.3323, 0.0674, 0.1161], ["F", "2i", 0.1817, 0.135, 0.4665], ["F", "2i", 0.2165, 0.2765, 0.5718], ["F", "2i", 0.4797, 0.1219, 0.5514]], "relaxed_in": "r²SCAN+rVV10", "starting_structure": "a measured one from the Crystallography Open Database"}, "values": {"refractive_index_at_long_wavelengths": 1.65, "electronic_permittivity": 2.73, "refractive_index_at_589_nm": 1.68, "refractive_index_at_589_nm_by_polarisation": {"at 36° from c": 1.57, "at 33° from a": 1.72, "at 9° from b": 1.75}, "birefringence_at_long_wavelengths": 0.158, "birefringence_at_589_nm": 0.179, "abbe_number": 34, "onset_of_direct_absorption_at_1_per_μm_eV": 4.96, "onset_above_band_gap_eV": 0.02, "onset_of_direct_absorption_at_10_per_μm_eV": 5.11, "direct_absorption_at_589_nm_per_μm": 0, "efficiency_of_an_ideal_solar_cell_0.5_μm_thick_by_direct_absorption_percent": 0.0}, "ground_state": {"method": "r²SCAN+rVV10", "program": "dft", "energy_above_hull_meV_per_atom": 265, "magnetic_order": "none"}, "notes_on_the_results": {"notes": ["Every transition is moved up by 0.83 eV, which makes the least direct gap 4.96 eV, as in HSE06. That is also its band gap, to within 0.02 eV.", "The transition across r²SCAN+rVV10's least direct gap, at a point near k = (0.13, −0.08, 0.42), is weak: its Kane energy 2|p|²/m is 0.19 eV, as a mean over polarisations. The first transition at that point whose mean Kane energy is 1 eV or more lies 0.28 eV higher.", "Some polarisation reaches 1 per μm at 4.96 eV, and at 5.97 eV all of them do, a spread of 1.01 eV. The first polarisation lies at 32° from a and the last at 38° from c, 85° apart.", "Up to 12 eV, the mean ε₂, smoothed by 0.1 eV, has peaks of 1.9 at 5.3 eV, 4.4 at 5.8 eV, 2.2 at 6.3 eV and 1.1 at 7.7 eV.", "The remaining notes are on the crystal's structure and ground state.", "Its volume ends 7% smaller than in the measured structure from which it began. The calculation leaves out thermal and zero-point expansion."]}, "run_times": {"this_property": ["HSE06 single point with band energies (70 atoms, 12 k-points, bands at 8 k-points): 90 s on 32 vCPUs (Intel Xeon).", "r²SCAN+rVV10 single point with independent-particle optics (70 atoms, 36 k-points, 18-point k-mesh for the optics, 280 bands, k·p interpolation between the k-points): 58 s on 16 vCPUs (Intel Xeon).", "r²SCAN+rVV10 single point with independent-particle optics (70 atoms, 36 k-points, 1 k-point for the optics, 103 empty bands): 56 s on 16 vCPUs (Intel Xeon).", "Together these used 78 vCPU-minutes."]}}